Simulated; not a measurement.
{"material": "amorphous Ga₀.₇Zr₀.₃O₁.₆₅ on SiGe", "family": "amorphous insulators on silicon, germanium and other cubic channels", "design": {"channel": "SiGe", "host": "Ga", "guest": "Zr", "share": 0.3, "nitrogen": 0}, "what": "one cell of amorphous Ga₀.₇Zr₀.₃O₁.₆₅", "formula": "Ga30Zr13O71", "method": "Quenched from the melt with the learned potential PET-MAD, which also gave the vibrations, and relaxed with its cell in r²SCAN (our DFT code). The gap with vibrations is from one snapshot, so its difference from the gap at rest is noisy. A gap is at Γ. It passes over one filled level for every 20 anions, and up to as many empty ones that are spread over fewer than ten atoms. The optical permittivity is from r²SCAN in VASP.", "check_against_measurements": {"summary": "This method failed its check, against internal photoemission from one group on 12 channels and photoemission from seven groups on silicon. Between channels, a change in the insulator's conduction edge over the channel's valence edge was 0.68 eV off (root mean square), where 0.5 was allowed and predicting no change gives 0.70. A change of insulator was 0.69 eV off for electrons, against 0.64, and 0.87 for holes, against 0.92. Without silica, both were about twice as far off as predicting no change. Against internal photoemission, the conduction edges of insulators other than silica lay 0.5 eV too low on silicon, on average, and 0.5 eV too high on germanium. Barriers for holes were 0.7 eV too high on average, and Al₂O₃'s and HfO₂'s on silicon 0.9 to 2.3 eV too high. Nine of the alloy channels weren't compared, SiGe among them. The channel's gap, which the barrier for electrons subtracts, is unchecked, as are the density, the permittivity and the bonds.", "properties": {}}, "caveats": ["By our own rule, a cell is partly crystallised if its cations' strongest Bragg peak is over half a perfect crystal's. Glassy ones have 0.15 to 0.4 of it, and some lie between.", "The hybrid's gaps of these glasses can miss those of real films by about 2 eV either way. Silica's is 9.9 eV against a measured 8.9 (Afanas'ev and Stesmans, 2000)."], "quench_ps": 15.0, "partly_crystallised": false, "density_g_cm3": 5.057, "optical_permittivity_zz": 3.728, "gap_ev": {"r2scan": 3.526, "hse06": 4.636, "dielectric_dependent_pbe0": 5.558, "dielectric_dependent_pbe0_with_vibrations": 5.174}, "cations": {"Ga": {"anions_around": 4.367, "median_bond_angstrom": 1.872}, "Zr": {"anions_around": 6.462, "median_bond_angstrom": 2.139}}, "largest_force_left_ev_angstrom": 0.055, "structure_from_learned_potential": {"lattice_angstrom": [[11.34, 0.0, 0.0], [0.0, 11.34, 0.0], [0.0, 0.0, 11.34]], "sites_fractional": [["O", 0.9044, 0.8963, 0.1725], ["O", 0.5072, 0.4833, 0.9934], ["Zr", 0.8368, 0.2789, 0.0444], ["Ga", 0.2737, 0.1428, 0.9132], ["Ga", 0.6811, 0.4685, 0.2419], ["O", 0.1425, 0.2458, 0.606], ["O", 0.684, 0.4658, 0.6229], ["Ga", 0.1632, 0.6353, 0.4672], ["Ga", 0.4003, 0.5429, 0.6168], ["O", 0.7268, 0.5938, 0.3337], ["Ga", 0.3995, 0.4212, 0.1], ["O", 0.3174, 0.7967, 0.0442], ["O", 0.8277, 0.6243, 0.5687], ["Ga", 0.7372, 0.7583, 0.3111], ["Ga", 0.0969, 0.4015, 0.627], ["Ga", 0.4687, 0.0986, 0.502], ["Zr", 0.183, 0.841, 0.9091], ["O", 0.5528, 0.1458, 0.3066], ["Ga", 0.9004, 0.2558, 0.7455], ["O", 0.9944, 0.8024, 0.9407], ["O", 0.8603, 0.8695, 0.6573], ["O", 0.1093, 0.4806, 0.4846], ["Zr", 0.3982, 0.6026, 0.3376], ["Ga", 0.4798, 0.1331, 0.1414], ["O", 0.3145, 0.6427, 0.5223], ["O", 0.6676, 0.8923, 0.246], ["O", 0.5548, 0.8493, 0.6742], ["Ga", 0.8038, 0.0486, 0.6566], ["O", 0.4009, 0.5486, 0.7868], ["Ga", 0.1264, 0.3444, 0.0607], ["O", 0.0517, 0.4884, 0.0176], ["O", 0.6771, 0.2559, 0.9544], ["Zr", 0.5693, 0.1298, 0.8779], ["O", 0.2793, 0.9173, 0.5915], ["O", 0.9797, 0.6191, 0.7734], ["Zr", 0.7646, 0.9957, 0.11], ["Ga", 0.922, 0.7626, 0.0801], ["O", 0.1643, 0.4595, 0.7625], ["O", 0.0476, 0.7195, 0.1774], ["O", 0.5678, 0.7149, 0.9356], ["O", 0.1708, 0.4232, 0.2019], ["O", 0.8935, 0.0936, 0.0197], ["O", 0.1933, 0.6501, 0.9459], ["Ga", 0.6078, 0.3954, 0.9071], ["Zr", 0.651, 0.8609, 0.8363], ["O", 0.3367, 0.7764, 0.818], ["O", 0.4339, 0.0991, 0.6648], ["O", 0.153, 0.954, 0.0527], ["O", 0.355, 0.3884, 0.6345], ["O", 0.0869, 0.8476, 0.7444], ["Zr", 0.8266, 0.534, 0.7224], ["Ga", 0.6262, 0.3149, 0.6458], ["O", 0.6123, 0.0759, 0.0611], ["O", 0.2879, 0.2428, 0.7897], ["Zr", 0.3987, 0.656, 0.9465], ["O", 0.7254, 0.501, 0.8721], ["O", 0.4073, 0.9931, 0.193], ["O", 0.8927, 0.1852, 0.4339], ["O", 0.4205, 0.2824, 0.1863], ["Ga", 0.0882, 0.5496, 0.8716], ["Ga", 0.2758, 0.9038, 0.1567], ["O", 0.4966, 0.9513, 0.4449], ["Ga", 0.5073, 0.9044, 0.287], ["O", 0.2031, 0.8722, 0.2933], ["O", 0.2603, 0.9964, 0.8437], ["O", 0.5072, 0.9602, 0.8724], ["O", 0.2162, 0.625, 0.3131], ["O", 0.8812, 0.8047, 0.3748], ["O", 0.1497, 0.1886, 0.0095], ["O", 0.5397, 0.3054, 0.785], ["O", 0.2798, 0.396, 0.9816], ["O", 0.9177, 0.3109, 0.8928], ["Ga", 0.0363, 0.1518, 0.5187], ["Ga", 0.1249, 0.8909, 0.5918], ["Ga", 0.6743, 0.5857, 0.4955], ["Zr", 0.3865, 0.9224, 0.7257], ["O", 0.0521, 0.9905, 0.4809], ["O", 0.3531, 0.2016, 0.461], ["Ga", 0.6203, 0.8913, 0.5341], ["Zr", 0.0347, 0.8941, 0.3076], ["O", 0.5132, 0.5498, 0.4905], ["Ga", 0.9358, 0.7849, 0.7887], ["O", 0.7929, 0.6677, 0.0959], ["Ga", 0.89, 0.7685, 0.53], ["O", 0.6737, 0.3495, 0.3578], ["O", 0.5149, 0.4786, 0.2535], ["O", 0.4204, 0.161, 0.9811], ["Ga", 0.3108, 0.2291, 0.6244], ["Zr", 0.1653, 0.5959, 0.1347], ["O", 0.9534, 0.1183, 0.6705], ["Ga", 0.7154, 0.6424, 0.9597], ["O", 0.0411, 0.0621, 0.2377], ["O", 0.9881, 0.2845, 0.1457], ["O", 0.7528, 0.416, 0.114], ["O", 0.4653, 0.7513, 0.2916], ["O", 0.7964, 0.1596, 0.2229], ["O", 0.0625, 0.7556, 0.5085], ["O", 0.938, 0.3982, 0.6678], ["Ga", 0.9702, 0.2019, 0.2849], ["O", 0.7159, 0.0255, 0.5186], ["O", 0.0972, 0.2478, 0.3803], ["O", 0.7543, 0.2232, 0.68], ["Ga", 0.3161, 0.4027, 0.8109], ["Ga", 0.1787, 0.3828, 0.3613], ["Ga", 0.0462, 0.0763, 0.0734], ["O", 0.7501, 0.8815, 0.9804], ["O", 0.6716, 0.7576, 0.4681], ["O", 0.5747, 0.2347, 0.5133], ["Zr", 0.7181, 0.1779, 0.3853], ["O", 0.7076, 0.0272, 0.789], ["O", 0.3496, 0.5808, 0.1268], ["O", 0.7772, 0.7117, 0.8138], ["O", 0.3339, 0.4217, 0.3796], ["Zr", 0.4784, 0.3191, 0.3598]]}, "structure_after_r2scan": {"lattice_angstrom": [[11.458, 0.13, 0.156], [0.13, 11.441, 0.031], [0.156, 0.031, 11.059]], "sites_fractional": [["O", 0.9076, 0.9027, 0.1673], ["O", 0.5034, 0.4828, 0.9916], ["Zr", 0.8312, 0.2778, 0.0487], ["Ga", 0.2715, 0.1384, 0.9156], ["Ga", 0.6788, 0.4706, 0.2414], ["O", 0.1435, 0.2414, 0.6119], ["O", 0.6876, 0.4685, 0.6234], ["Ga", 0.1587, 0.6313, 0.4703], ["Ga", 0.3967, 0.5414, 0.6174], ["O", 0.7309, 0.588, 0.3346], ["Ga", 0.3955, 0.42, 0.0992], ["O", 0.3177, 0.7966, 0.0428], ["O", 0.8244, 0.6296, 0.5704], ["Ga", 0.7424, 0.7496, 0.298], ["Ga", 0.0971, 0.3965, 0.6327], ["Ga", 0.4736, 0.1016, 0.4878], ["Zr", 0.1851, 0.8399, 0.9057], ["O", 0.5504, 0.1448, 0.3157], ["Ga", 0.8968, 0.2554, 0.744], ["O", 0.9979, 0.7948, 0.9412], ["O", 0.8568, 0.8694, 0.6595], ["O", 0.1101, 0.4774, 0.4877], ["Zr", 0.3954, 0.6046, 0.3373], ["Ga", 0.476, 0.1307, 0.1482], ["O", 0.3079, 0.6399, 0.5236], ["O", 0.6685, 0.8877, 0.2407], ["O", 0.5621, 0.8484, 0.6726], ["Ga", 0.8038, 0.0495, 0.6558], ["O", 0.3958, 0.5482, 0.7886], ["Ga", 0.1217, 0.3457, 0.0611], ["O", 0.0518, 0.492, 0.0181], ["O", 0.6746, 0.2523, 0.961], ["Zr", 0.5659, 0.1293, 0.8817], ["O", 0.2806, 0.9127, 0.588], ["O", 0.9833, 0.6199, 0.7647], ["Zr", 0.7633, 0.9972, 0.109], ["Ga", 0.9234, 0.7639, 0.0838], ["O", 0.1658, 0.4572, 0.7646], ["O", 0.0449, 0.7185, 0.1826], ["O", 0.5704, 0.7153, 0.9399], ["O", 0.1674, 0.4215, 0.2045], ["O", 0.8934, 0.095, 0.0157], ["O", 0.1955, 0.6511, 0.9447], ["Ga", 0.6121, 0.3944, 0.9127], ["Zr", 0.6503, 0.8609, 0.8374], ["O", 0.341, 0.7773, 0.8134], ["O", 0.4322, 0.0967, 0.657], ["O", 0.1514, 0.9506, 0.0534], ["O", 0.3591, 0.3863, 0.6354], ["O", 0.0864, 0.8484, 0.743], ["Zr", 0.8288, 0.536, 0.7235], ["Ga", 0.6284, 0.3196, 0.6458], ["O", 0.6066, 0.0712, 0.0614], ["O", 0.2909, 0.2416, 0.793], ["Zr", 0.4015, 0.6565, 0.9453], ["O", 0.7232, 0.5035, 0.8742], ["O", 0.4058, 0.9912, 0.199], ["O", 0.8971, 0.1914, 0.4311], ["O", 0.4271, 0.2848, 0.1878], ["Ga", 0.0899, 0.5567, 0.8696], ["Ga", 0.2784, 0.9031, 0.1584], ["O", 0.5001, 0.9488, 0.4457], ["Ga", 0.5098, 0.8976, 0.2856], ["O", 0.1992, 0.8709, 0.2956], ["O", 0.2608, 0.9956, 0.8404], ["O", 0.5057, 0.9594, 0.8721], ["O", 0.2144, 0.6251, 0.3131], ["O", 0.8791, 0.8036, 0.3697], ["O", 0.1448, 0.1883, 0.0125], ["O", 0.5428, 0.3055, 0.7898], ["O", 0.2776, 0.3926, 0.9852], ["O", 0.9134, 0.3092, 0.8941], ["Ga", 0.04, 0.1498, 0.5218], ["Ga", 0.1284, 0.8882, 0.5866], ["Ga", 0.6717, 0.59, 0.4977], ["Zr", 0.391, 0.9236, 0.7182], ["O", 0.051, 0.9901, 0.4802], ["O", 0.3561, 0.2078, 0.4576], ["Ga", 0.6279, 0.8928, 0.5287], ["Zr", 0.0324, 0.8946, 0.3057], ["O", 0.5122, 0.5538, 0.4918], ["Ga", 0.937, 0.7841, 0.7887], ["O", 0.7876, 0.6816, 0.1097], ["Ga", 0.8896, 0.7687, 0.5286], ["O", 0.6735, 0.3482, 0.353], ["O", 0.5154, 0.4822, 0.2539], ["O", 0.4135, 0.1553, 0.987], ["Ga", 0.3137, 0.2277, 0.6249], ["Zr", 0.1635, 0.5944, 0.1363], ["O", 0.9517, 0.1159, 0.6724], ["Ga", 0.7154, 0.6415, 0.9688], ["O", 0.0368, 0.0645, 0.2368], ["O", 0.9796, 0.2942, 0.1503], ["O", 0.7466, 0.4254, 0.1033], ["O", 0.4609, 0.7503, 0.2849], ["O", 0.7823, 0.1587, 0.2165], ["O", 0.0598, 0.7563, 0.507], ["O", 0.9382, 0.3973, 0.6685], ["Ga", 0.986, 0.2091, 0.2885], ["O", 0.7216, 0.0251, 0.5134], ["O", 0.1103, 0.2432, 0.3822], ["O", 0.7572, 0.2253, 0.6723], ["Ga", 0.3171, 0.4003, 0.8132], ["Ga", 0.1854, 0.3803, 0.3653], ["Ga", 0.0421, 0.0719, 0.0684], ["O", 0.7558, 0.8873, 0.9741], ["O", 0.6682, 0.7565, 0.4589], ["O", 0.5756, 0.2379, 0.5156], ["Zr", 0.7229, 0.1802, 0.3867], ["O", 0.7005, 0.0309, 0.7863], ["O", 0.3463, 0.5791, 0.1264], ["O", 0.7825, 0.7092, 0.822], ["O", 0.3354, 0.426, 0.3798], ["Zr", 0.4818, 0.3241, 0.3624]]}, "run_times": ["r²SCAN and HSE06 on the channel's crystal in our DFT code (8 atoms): 40 s on 16 vCPUs (AMD EPYC).", "melt, quench and vibrations of the glass with PET-MAD, 6 runs (114 atoms): 2,698 to 2,878 s each on 4 vCPUs (AMD EPYC).", "r²SCAN relaxation of the glass in our DFT code, 6 runs (114 atoms): 90 to 799 s each on 16 vCPUs (AMD EPYC, Intel Xeon).", "levels of the glass in our DFT code, once with HSE06 and twice with dielectric-dependent PBE0, 6 runs (114 atoms): 331 to 737 s each on 16 vCPUs (AMD EPYC, Intel Xeon).", "melt and quench of the insulator on the channel with PET-MAD, 10 runs (234 atoms): 567 to 1,895 s each on 16 vCPUs (AMD EPYC, Intel Xeon).", "r²SCAN relaxation of the stack in our DFT code, 10 runs (234 atoms): 192 to 369 s each on 16 vCPUs (AMD EPYC, Intel Xeon)."]}